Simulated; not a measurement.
{"formula": "SrH2Cl2", "space_group": "C2/m", "property": "relaxed structure and formation energy", "method": {"name": "r²SCAN+rVV10", "program": "dft", "known_error": "On layered crystals in our tests, it missed measured formation enthalpies by 0.08 eV per atom and volumes by 1.9% on average. Its competing phases and elements may have used any of our builds. Put on one zero, their energies agreed within 0.13 meV per atom in nine of ten, but about one magnetic run in fifty ended in another state."}, "notes": ["The hull is built from a list of measured and predicted phases of these elements, in the same method. Most of those were relaxed by a learned potential and then loosely by DFT, which in a few left the potential's cell as it was.", "The formation energy leaves out zero-point energy, which matters with so much hydrogen.", "The formation energy is relative to fcc Sr (ferromagnetic in r²SCAN+rVV10, unlike the real metal; the moments lower that metal by about 8 meV per Sr atom), H₂ molecules and Cl₂ molecules.", "Our list of phases has no other structure of this formula, so none was compared.", "The gap in r²SCAN+rVV10 is typically 20 to 30% too narrow, by our tests."], "structure": {"cell": {"a": 7.724, "b": 4.424, "c": 7.252, "beta": 109.02}, "sites": [["Sr", "2a", 0, 0, 0], ["H", "4i", 0.4537, 0, 0.5052], ["Cl", "4i", 0.2713, 0, 0.8003]], "relaxed_in": "r²SCAN+rVV10", "before_relaxation": {"source": "a calculated one from the Alexandria database", "space_group": "C2/m", "cell": {"a": 7.703, "b": 4.448, "c": 8.117, "beta": 104.54}, "sites": [["Sr", "2a", 0, 0, 0], ["H", "4i", 0.4601, 0, 0.5188], ["Cl", "4i", 0.2862, 0, 0.822]]}}, "values": {"formation_energy_eV_per_atom": -1.686, "energy_above_hull_meV_per_atom": 75, "cohesive_energy_eV_per_atom": 3.53, "band_gap_eV": 6.5, "gap_is_direct": false, "least_direct_gap_eV": 6.59, "density_g_per_cm3": 2.28, "volume_Å3_per_atom": 23.43, "magnetic_order": "none", "dimensions_of_bonding": 2, "is_polar": false, "nearest_neighbours_Å": {"H–H": 0.74, "Sr–Cl": 2.91}, "neighbours": {"Sr": "6 Cl at 2.91 Å [SrCl₆ octahedron, angles 80 to 100°]", "H": "1 H at 0.74 Å", "Cl": "3 Sr at 2.91 Å"}, "lowest_mixture_of_other_formulas": [{"formula": "SrCl2", "space_group": "Pnma", "share_of_atoms": 0.6, "formation_energy_eV_per_atom": -2.932, "structure_is_by_analogy": true}, {"formula": "H2", "space_group": "I4/mmm", "share_of_atoms": 0.4, "formation_energy_eV_per_atom": -0.004, "structure_is_from": "the Materials Project"}], "energy_above_that_mixture_meV_per_atom": 75}, "notes_on_the_results": {"notes": ["DFT reaches this structure both by itself and after a learned potential has taken the relaxation's first steps. No distortion of lower symmetry was looked for, except any that an order of spins or orbitals brings, so the crystal may be unstable against one.", "Through its 6 Cl, Sr shares edges with 6 Sr.", "The strongest bonds, judged by their lengths, form layers and separate H₂ groups, and the shortest contact between those is H–Cl at 2.92 Å.", "The SrCl₂ in the mixture lies 9 meV per atom below a measured form, which is in space group Fm-3m (COD 1541509).", "No moments survive from a start with parallel spins.", "The band gap is indirect, from the zone-boundary point k = (0, 0, 0.5) to the zone-boundary point k = (1, 0, 0). The least direct gap lies at the zone-boundary point k = (0, 0, 0.5). Here k is in the reciprocal axes of the conventional cell."]}, "run_times": {"relaxation_and_ground_state": ["The learned potential PET-MAD, first guess at the structure, which DFT may not use (5 atoms): 11 s on 4 vCPUs (Intel Xeon).", "r²SCAN+rVV10 single point, 2 runs (5 atoms, spin-polarised): 10 s (72 k-points) and 10 s (75 k-points) on 4 vCPUs (Intel Xeon).", "r²SCAN+rVV10 relaxation, 5 runs (5 atoms): from 6 s (75 k-points, 2 steps) to 17 s (72 k-points, 12 steps) on 4 vCPUs (Intel Xeon), summing to 50 s.", "r²SCAN+rVV10 relaxation (5 atoms, 375 k-points, 2 steps): 3 s on 16 vCPUs (AMD EPYC).", "r²SCAN+rVV10 single point with band energies, 2 runs (5 atoms, 75 k-points): 8 s (bands at 22 k-points) and 10 s (bands at 161 k-points) on 4 vCPUs (Intel Xeon).", "Together these used 7.4 vCPU-minutes."]}}